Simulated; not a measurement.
{"formula": "HfSiSe", "space_group": "P4/nmm", "property": "phonon-limited electrical resistivity", "method": {"name": "Harmonic phonons and their coupling to the electrons by linear response in PBEsol, with spin–orbit coupling, and then the Boltzmann equation, whose result our own script scales to the converged plasma energy", "program": "dft", "known_error": "In our tests on 16 heavy metals it gave 0.6 to 1.3 times the measured resistivities, and typically 0.85 times."}, "notes": ["The mesh of phonons stands for a supercell 13 Å wide. The electrons' smearing of 0.4 eV, with which the phonons were calculated, can hide a weak charge-density wave. For the sums over the Fermi surface, the phonons and their coupling were interpolated onto a much denser mesh.", "The resistivity that is given without an axis is the inverse of the conductivity's mean over directions, the mean free path is a mean too, and the plasma energy a root mean square.", "In our tests on 19 superconductors, which were without spin–orbit coupling, λ in PBEsol missed the value inferred from experiment by a factor of 1.4 on average.", "It's in PBEsol since the DFT code's linear response in r²SCAN doesn't take spin–orbit coupling."], "caution": "Some of these results are doubtful; see the notes after them.", "values": {"resistivity_300K_microohm_cm": 24, "resistivity_by_axis_300K_microohm_cm": {"a": 19, "c": 49}, "resistivity_rise_300K_percent_per_K": 0.39, "resistivity_77K_microohm_cm": 2.9, "resistivity_of_8nm_wire_along_best_of_three_axes_300K_microohm_cm": 72, "current_weighted_mean_free_path_300K_nm": 22, "drude_lifetime_300K_fs": 33, "electronic_thermal_conductivity_by_wiedemann_franz_300K_W_per_m_K": 31, "plasma_energy_eV": 2.5, "plasma_energy_by_axis_eV": {"a": 2.8, "c": 1.7}, "root_mean_square_fermi_speed_1e6_m_per_s": 0.55, "states_of_both_spins_at_fermi_level_per_eV_per_atom": 0.14, "electron_phonon_coupling_lambda": 0.14, "transport_electron_phonon_coupling": 0.14, "phonon_energy_below_which_half_of_the_transport_coupling_lies_meV": 21, "phonon_energy_below_which_half_of_the_resistivity_at_77K_lies_meV": 16}, "structure": {"origin_choice": 2, "cell": {"a": 3.528, "c": 9.292}, "sites": [["Hf", "2c", 0.25, 0.25, 0.2292], ["Si", "2a", 0.75, 0.25, 0], ["Se", "2c", 0.25, 0.25, 0.6479]], "relaxed_in": "r²SCAN", "starting_structure": "a measured one from the Crystallography Open Database"}, "ground_state": {"method": "r²SCAN", "program": "dft", "energy_above_hull_meV_per_atom": 0, "magnetic_order": "none"}, "notes_on_the_results": {"notes": ["A separate calculation in r²SCAN, without spin–orbit coupling, gave 15 μΩ cm at 300 K, so either value may be well off.", "The values aren't for the structure given, but for the one to which it relaxes again in PBEsol without spin–orbit coupling, where its volume is 8.6% smaller, its cell's proportions change by 14% and its atoms move by up to 0.25 Å.", "The density of states is averaged over much less than 0.1 eV, and a mean over that range differs from it.", "In μΩ cm, the resistivity is 1207 times the transport coupling, λ_tr, over the square of the plasma energy in eV, times 0.91 for how fully 300 K excites the phonons, and times 0.97 for the rest: the current favours the states that scatter least, and the bands change within kT of the Fermi level. The rise with temperature and the value at 77 K are by Ziman's formula, which at 77 K lay 10 to 80% above the full Boltzmann equation in our tests.", "The wire is a square one along a, the best of three directions at right angles, whose walls scatter every electron diffusely. Wires in other directions may differ: in our two tests on cubic metals, they gave up to 7% more in NiAl, and about twice as much in ReO₃.", "The mean free path isn't scaled to the converged plasma energy, and its convergence with the mesh for the Fermi surface wasn't checked. With an eighth of the points on the mesh for the Fermi surface, the resistivity comes out 5% lower, and changes by up to 5% along single directions, and the wire's differs by 3%. That is usually mostly the coarser mesh's own error, and no error bar. The density of states on the mesh for the Fermi surface is 9% below the converged one, so λ is probably about as much too low. The figure that is given for the states at the Fermi level is the converged one, and not the mesh's. There were 2 runs, in which the phonons' mesh, the k-points and the Fermi surface's mesh stood for supercells of the following widths. At 13, 39 and 105 Å, the Fermi surface wasn't well resolved, and λ was 0.14. The run at 13, 39 and 157 Å gave this result. The phonons' own mesh wasn't refined. At q = (0, 0, 0.5), q = (0.5, 0, 0.5) and q = (0.5, 0.5, 0.5) in the reciprocal axes of the cell that is given, where a distortion would double the primitive cell, the phonons are merely interpolated, so an instability there could be missed.", "In PBEsol the crystal relaxed again to a c axis 11% shorter than the ground state's. So a difference from a value for the structure given may be partly the structure's.", "The remaining notes are on the crystal's structure and ground state.", "Its volume ends 6% larger and its cell's c ends 12% longer than in the measured structure from which it began, which is beyond the usual error."]}, "run_times": {"this_property": ["PBEsol single point, 2 runs (6 atoms): 4 s (100 k-points) and 8 s (784 k-points) on 4 vCPUs (AMD EPYC).", "PBEsol relaxation, 2 runs (6 atoms): 11 s (384 k-points, 7 steps) and 14 s (324 k-points, 10 steps) on 4 vCPUs (AMD EPYC).", "PBEsol+SOC DFPT electron–phonon coupling with its ground state, Boltzmann resistivity and Eliashberg equations, 2 runs (6 atoms, 432 k-points, 16-point q-mesh): 70 min (8,192-point fine k- and q-mesh) and 87 min (27,648-point fine k- and q-mesh) on 60 vCPUs (Intel Xeon).", "Together these used 157 vCPU-hours."]}}